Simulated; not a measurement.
{"formula": "LaFeIrO6", "space_group": "P312", "property": "orbital make-up of the electronic states", "method": {"name": "r²SCAN+U (U = 2.5 eV on Fe), with Löwdin's projections of the states", "program": "our DFT code", "known_error": "In our tests on eleven compounds of Cr to Ni, VASP's U, which acts on other orbitals than our DFT code's, gave the d states 1 to 9 points more of the valence edge, in one made the lowest empty state another band's, and moved the d states' centre up by up to 0.4 eV and the anion's p down by up to 0.6 in the five where those were compared, while another choice of orbitals often changes a share by 10 to 60% of itself."}, "notes": ["Our DFT code projects the states on free atoms' orbitals, made orthogonal by Löwdin's method, and our own script averages over energy, so counts and shares are approximate.", "A shell's centre is the mean energy of the middle 80% of its filled states, over all its element's atoms, and its marks are the means around their 10% and 90% points. Its count includes its share of the bonds, so a formally empty shell has one too.", "What a shell has below the lowest energy that is counted, as in the 2s bands of N, O and F, is left out, so its count can be short.", "Energies are from the valence-band top, and states are counted down to −12 eV. A shell may have gaps between its marks, so its centre is a mean and needn't be a level. Weight in a distant band can pull a mark far out, and the centre too.", "The U lowers the filled states of the shell that it acts on and raises the empty ones, so these figures depend on its size.", "The shares of the highest filled and the lowest empty state are means over any states that are degenerate with them. Those within 0.3 eV can differ, since a flatter band nearby can outweigh that state.", "The rest of the states lies in shells that aren't named, such as most elements' outer s, or in no orbital, as between the atoms. Most metals' empty p shells aren't projected on, so their neighbours' counts and shares take in part of that weight.", "The d shell of La is wide enough to take in part of the neighbours' states, so its weight in the filled states can be too high.", "The f shell of La is empty in the free atom, so its count is mixed in from other states, and its weight in the filled states depends much on the projection.", "These states are calculated without spin–orbit coupling, which would split Ir 5d.", "The remaining notes are on the crystal's structure and ground state.", "The magnetic orders were compared without spin–orbit coupling, which is strong on Ir, and can change which is lowest.", "r²SCAN+U can choose the wrong magnetic order, or give one to a crystal that really has none."], "caution": "The crystal's structure or ground state is in some doubt; see the notes after the results.", "values": {"filled_shells": {"La 5d": {"electrons_per_atom": 1.0, "centre_eV": -3.34, "lower_mark_eV": -6.4, "upper_mark_eV": -0.8}, "La 4f": {"electrons_per_atom": 0.2, "centre_eV": -2.13, "lower_mark_eV": -5.1, "upper_mark_eV": -0.2}, "Fe 3d": {"electrons_per_atom": 5.6, "centre_eV": -5.75, "lower_mark_eV": -7.0, "upper_mark_eV": -1.8}, "Ir 5d": {"electrons_per_atom": 6.0, "centre_eV": -4.84, "lower_mark_eV": -6.6, "upper_mark_eV": -0.3}, "O 2p": {"electrons_per_atom": 4.9, "centre_eV": -2.91, "lower_mark_eV": -6.1, "upper_mark_eV": -0.7}}, "shares_within_0.3_eV_of_the_valence_band_top_percent": {"O 2p": 65, "Ir 5d": 23, "Fe 3d": 7, "La 5d": 2, "La 4f": 1, "the rest": 3}, "shares_within_0.3_eV_of_the_conduction_band_bottom_percent": {"Ir 5d": 51, "O 2p": 39, "La 5d": 4, "Fe 3d": 1, "La 4f": 1, "the rest": 4}, "shares_of_the_highest_filled_state_percent": {"O 2p": 63, "Ir 5d": 27, "Fe 3d": 5, "La 4f": 1, "La 5d": 1, "the rest": 2}, "shares_of_the_lowest_empty_state_percent": {"Ir 5d": 55, "O 2p": 33, "La 5d": 4, "La 4f": 1, "Fe 3d": 1, "the rest": 6}}, "structure": {"cell": {"a": 5.201, "c": 5.139}, "sites": [["La", "1a", 0, 0, 0], ["Fe", "1d", "1/3", "2/3", 0.5], ["Ir", "1f", "2/3", "1/3", 0.5], ["O", "6l", -0.0116, 0.3651, 0.7093]], "relaxed_in": "r²SCAN+U (U = 2.5 eV on Fe)", "starting_structure": "a guess, made by putting other elements into another crystal's structure, and relaxing or resizing it with learned potentials"}, "ground_state": {"method": "r²SCAN+U", "program": "our DFT code", "energy_above_hull_meV_per_atom": 10, "magnetic_order": "antiferromagnetic"}, "notes_on_the_results": {"notes": ["The remaining notes are on the crystal's structure and ground state.", "The crystal has moments on Ir, which has no U, and in our tests on such compounds the gap in r²SCAN+U was typically a third of HSE06's."]}, "run_times": {"this_property": ["Our DFT code, r²SCAN+U single point with density of states (18 atoms, 147 k-points, 864-point k-mesh for the density of states, spin-polarised): 84 s on 16 vCPUs (AMD EPYC)."]}}